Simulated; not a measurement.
{"formula": "SrAg2SnF8", "space_group": "P2/m", "property": "relaxed structure and formation energy", "method": {"name": "r²SCAN", "program": "dft", "known_error": "On oxides and halides in our tests, it missed measured formation enthalpies by 0.07 eV per atom and volumes by 1% on average. Its competing phases and elements may have used any of our builds. Put on one zero, their energies agreed within 0.13 meV per atom in nine of ten, but about one magnetic run in fifty ended in another state."}, "notes": ["A learned potential took the relaxation's first steps, and DFT finished it. No distortion of lower symmetry was looked for, except any that an order of spins or orbitals brings, so the crystal may be unstable against one.", "The values with spin–orbit coupling rest on a further run, with no atom moved. All the others leave it out.", "The hull is built from a list of measured and predicted phases of these elements, in the same method. Most of those were relaxed by a learned potential and then loosely by DFT, which in a few left the potential's cell as it was.", "In our tests the cohesive energies of 22 transition metals missed by 0.4 eV per atom on average, and a compound carries its elements' errors in proportion.", "A label such as F1 counts that element's sites, in the structure's order.", "Our list of phases has no other structure of this formula, so none was compared.", "r²SCAN puts Cu's and Ag's filled d levels too high, so such a compound's gap is typically 1 to 2 eV too narrow, and can close."], "values": {"formation_energy_eV_per_atom": -2.556, "energy_above_hull_meV_per_atom": 55, "cohesive_energy_eV_per_atom": 4.04, "band_gap_eV": 1.81, "gap_is_direct": true, "least_direct_gap_eV": 1.81, "density_g_per_cm3": 5.27, "volume_Å3_per_atom": 15.08, "magnetic_order": "none", "formation_energy_with_spin_orbit_eV_per_atom": -2.552, "band_gap_with_spin_orbit_eV": 1.76, "least_direct_gap_with_spin_orbit_eV": 1.76, "dimensions_of_bonding": 3, "is_polar": false, "nearest_neighbours_Å": {"Sn–F": 1.97, "Ag–F": 2.37, "Sr–F": 2.43}, "neighbours": {"Ag": "8 F (6 at 2.37 to 2.55 and 2 at 2.88 Å) [distorted AgF₈ cube]", "Sr": "8 F (2 at 2.43, 4 at 2.59 and 2 at 2.61 Å)", "Sn": "6 F (2 at 1.97 and 4 at 2.00 Å) [SnF₆ octahedron, angles 80 to 100°]", "F1": "2 Ag at 2.37 Å and 2 Sr at 2.43 and 2.61 Å", "F2": "1 Sn at 1.97 Å and 2 Ag at 2.53 Å", "F3": "1 Sn at 2.00 Å, 2 Ag at 2.55 and 2.88 Å and 1 Sr at 2.59 Å"}, "shortest_distances_of_other_pairs_Å": {"Ag–Ag": 3.73, "Sr–Sn": 3.78, "Ag–Sr": 3.83, "Ag–Sn": 3.85}, "lowest_mixture_of_other_formulas": [{"formula": "Ag2SnF6", "space_group": "C2/m", "share_of_atoms": 0.75, "formation_energy_eV_per_atom": -2.068, "structure_is_from": "our own calculations"}, {"formula": "SrF2", "space_group": "Fm-3m", "share_of_atoms": 0.25, "formation_energy_eV_per_atom": -4.24, "structure_is_from": "the Materials Project"}], "energy_above_that_mixture_meV_per_atom": 55}, "structure": {"cell": {"a": 4.256, "b": 7.567, "c": 5.656, "beta": 96.45}, "sites": [["Ag", "2i", 0, 0.2464, 0], ["Sr", "1g", 0.5, 0, 0.5], ["Sn", "1h", 0.5, 0.5, 0.5], ["F", "2m", -0.0111, 0, 0.2589], ["F", "2n", 0.0966, 0.5, 0.2908], ["F", "4o", 0.4068, 0.2976, 0.7081]], "relaxed_in": "r²SCAN", "before_relaxation": {"source": "a calculated one from the Alexandria database", "space_group": "P2/m", "cell": {"a": 4.411, "b": 7.632, "c": 5.802, "beta": 95.34}, "sites": [["Ag", "2i", 0, 0.2451, 0], ["Sr", "1g", 0.5, 0, 0.5], ["Sn", "1h", 0.5, 0.5, 0.5], ["F", "2m", 0.0141, 0, 0.2608], ["F", "2n", 0.1144, 0.5, 0.2886], ["F", "4o", 0.3915, 0.2962, 0.7016]]}}, "notes_on_the_results": {"notes": ["Through its 8 F, Ag shares edges with 4 Ag, 4 Sr and 2 Sn, and corners with 2 Sn. Through its 8 F, Sr shares edges with 8 Ag, 2 Sr and 2 Sn. Through its 6 F, Sn shares edges with 4 Ag and 2 Sr, and corners with 4 Ag.", "The formation energy is relative to fcc Ag, fcc Sr (ferromagnetic in r²SCAN, unlike the real metal; the moments lower that metal by about 8 meV per Sr atom), grey Sn and F₂ molecules.", "No moments survive from a start with parallel spins.", "The band gap is direct, at Γ."]}, "run_times": {"relaxation_and_ground_state": ["The learned potential PET-MAD, first guess at the structure, which DFT may not use (12 atoms): 16 s on 4 vCPUs (AMD EPYC).", "r²SCAN single point, 3 runs (12 atoms): from 6 s (36 k-points) to 22 s (216 k-points) on 4 vCPUs (AMD EPYC), summing to 38 s.", "r²SCAN relaxation (12 atoms, 48 k-points, 6 steps): 13 s on 4 vCPUs (AMD EPYC).", "r²SCAN single point with band energies (12 atoms, 48 k-points, bands at 124 k-points): 12 s on 16 vCPUs (AMD EPYC).", "r²SCAN single point with band energies (12 atoms, 48 k-points, bands at 5 k-points): 8 s on 4 vCPUs (AMD EPYC).", "r²SCAN+SOC single point with band energies (12 atoms, 36 k-points, bands at 12 k-points): 9 s on 16 vCPUs (AMD EPYC).", "Together these used 11 vCPU-minutes."]}}